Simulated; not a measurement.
{"formula": "Rb3Li2AgF9", "space_group": "P-3m1", "property": "magnetic ground state among collinear orders", "method": {"name": "r²SCAN", "program": "dft", "known_error": "On oxides and halides that come out as metals without a U in our tests, it told rightly whether a magnet has a net moment or is an antiferromagnet in 25 of 44, and gave moments to 32 of 38 that have no magnetic order. Its competing phases and elements may have used any of our builds. Put on one zero, their energies agreed within 0.13 meV per atom in nine of ten, but about one magnetic run in fifty ended in another state."}, "notes": ["The moments are spins alone, and a site's is that within a sphere whose radius is about 0.4 of its atom's shortest bond.", "A label such as F2 counts that element's sites, in the structure's order.", "The polarisation is averaged over about 0.1 eV.", "Without a U, r²SCAN can turn an insulating oxide or halide with moments into a metal.", "r²SCAN can give a metal moments that are too large, or that the real one lacks, and can choose the wrong order."], "caution": "Some of these results are doubtful; see the notes after them.", "structure": {"cell": {"a": 5.888, "c": 7.436}, "sites": [["Rb", "1a", 0, 0, 0], ["Rb", "2d", "1/3", "2/3", 0.3141], ["Li", "2d", "1/3", "2/3", 0.9044], ["Ag", "1b", 0, 0, 0.5], ["F", "3e", 0.5, 0, 0], ["F", "6i", 0.1597, 0.8403, 0.653]], "relaxed_in": "r²SCAN", "starting_structure": "a calculated one from the Alexandria database"}, "values": {"magnetic_order": "ferromagnetic", "kind_of_order_is_decided_in_this_method": false, "net_moment_μB_per_formula_unit": 1.0, "magnetisation_T": 0.052, "site_moments_μB": {"Ag": 0.46, "F2": 0.09}, "spin_polarisation_at_fermi_level_percent": 100, "whole_band_gap_of_the_insulating_spin_eV": 0.84, "list_of_orders": [{"order": "parallel spins", "energy_meV_per_magnetic_atom": 0}, {"order": "spins opposed in none of the Ag–Ag pairs at 5.89 Å and all at 7.44 Å", "energy_meV_per_magnetic_atom": 0.9}, {"order": "spins opposed in 1/3 of the Ag–Ag pairs at 5.89 Å and none at 7.44 Å", "energy_meV_per_magnetic_atom": 10.9}, {"order": "spins opposed in 2/3 of the Ag–Ag pairs at 5.89 Å and all at 7.44 Å", "energy_meV_per_magnetic_atom": 25}]}, "ground_state": {"method": "r²SCAN", "program": "dft", "energy_above_hull_meV_per_atom": 26}, "notes_on_the_results": {"notes": ["By their coarse meshes of k-points, the list's energies can be several meV off.", "The magnetic order is undecided, since the lowest states are too close to rank with confidence. One of them has opposed spins and no net moment, and the values are for another.", "This is the lowest state found from eight collinear starts. The list's distances and energies, per Ag, are from rougher runs with fewer k-points, on the structure relaxed from parallel spins. With the full k-points, and relaxed only where that promised a gain, the best other state lies 0.6 meV per Ag higher. The list leaves out further states, from +26 up.", "The Ag ions lie on a symmetry axis and, by a rough count from the net moment, may have their d level partly filled. Uniform strains that split it led to no clearly lower state, but no run started from a Jahn–Teller distortion that alternates from ion to ion. So r²SCAN could have missed a gap that needs such a distortion, or an order of the orbitals or charges.", "The ground state's Fermi level lies about 0.1 eV below a gap of about 0.5 eV, with 1 hole between them for every 15 atoms. It is a half-metal, with its gap in the minority spin."]}}